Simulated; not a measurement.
{"formula": "CaNi2Al10", "space_group": "Cmcm", "property": "plasma frequency and Fermi velocity", "method": {"name": "r²SCAN", "program": "The DFT code and BoltzTraP2 26.3.1", "known_error": "In our tests on 28 metals, its plasma frequencies missed the measured ones by 13% in the median and were mostly too high, most of all in the magnets Fe and FeSn, at 1.7 and 2.6 times the measured."}, "notes": ["BoltzTraP2 interpolated the bands from 4391 irreducible k-points. The sums over the Fermi surface are at 300 K, without spin–orbit coupling. The plasma frequency is Drude's, unscreened. All electrons are taken to have one mean free path λ, which isn't calculated. Correlations that make electrons heavier are left out."], "values": {"plasma_frequency_eV": 3.78, "rms_fermi_velocity_1e5_m_per_s": 4.81, "resistivity_times_mean_free_path_1e-16_ohm_m2": 18.0, "lowest_plasma_frequency_eV": 2.83, "highest_plasma_frequency_eV": 4.31, "resistivity_times_mean_free_path_along_best_axis_1e-16_ohm_m2": 14.1, "resistivity_times_mean_free_path_along_worst_axis_1e-16_ohm_m2": 29.1}, "structure": {"cell": {"a": 8.924, "b": 10.132, "c": 9.009}, "sites": [["Ca", "4c", 0, 0.1219, 0.25], ["Ni", "8d", 0.25, 0.25, 0], ["Al", "8e", 0.2243, 0, 0], ["Al", "8f", 0, 0.1614, 0.5996], ["Al", "8f", 0, 0.3811, 0.0583], ["Al", "8g", 0.1466, 0.6217, 0.25], ["Al", "8g", 0.2332, 0.3628, 0.25]], "relaxed_in": "r²SCAN", "starting_structure": "a calculated one from the Alexandria database"}, "ground_state": {"method": "r²SCAN", "program": "dft", "energy_above_hull_meV_per_atom": 32, "magnetic_order": "none"}, "notes_on_the_results": {"notes": ["The plasma frequency is 4.31 eV along c, 4.02 along a and 2.83 along b, with a root mean square of 3.78. On their own k-mesh, these sums have 0.37 states per eV and atom at the Fermi level.", "The resistivity times λ is 14.1 × 10⁻¹⁶ Ω m² along c, 16.3 along a and 29.1 along b, with a harmonic mean of 18.0."]}, "run_times": {"this_property": ["r²SCAN single point with band energies, 16 runs (26 atoms, 108 k-points): from 12 s (bands at 42 k-points) to 65 s (bands at 878 k-points) on 16 vCPUs (AMD EPYC), summing to 11 min.", "BoltzTraP2, band interpolation and Boltzmann transport, 5 runs (26 atoms, 10 bands): from 2 s (42 irreducible k-points) to 16 s (1,623 irreducible k-points) on 4 vCPUs (Intel Xeon), summing to 32 s.", "BoltzTraP2, band interpolation and Boltzmann transport (26 atoms, 10 bands, 4,391 irreducible k-points): 83 s on 32 vCPUs (AMD EPYC).", "Together these used 3.6 vCPU-hours."]}}